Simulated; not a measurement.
{"formula": "NaCrTiO4", "space_group": "Imma", "property": "effective masses", "method": {"name": "r²SCAN+U without spin–orbit coupling or phonons, as the bare bands' conductivity masses, averaged over each edge's carriers at 300 K", "program": "The DFT code and BoltzTraP2 26.3.1"}, "notes": ["A carrier's mass is the harmonic mean over directions.", "The distance to the next band is the least at one k-point, among the states within 0.1 eV of the edge.", "The moments are held in their order, which a real crystal may have lost at 300 K. Another order, even of nearly the same energy, can halve or double a heavy mass.", "Values are capped at 50 mₑ. A heavier mass is only rough, and the interpolation's noise can make it far too light.", "These masses can depend strongly on the U, and with the same U two codes differed by a quarter in one of our tests. Real carriers in such a crystal may hop as small polarons, which are left out.", "The remaining notes are on the crystal's structure and ground state.", "In our tests on oxides, the gap in r²SCAN with a U missed measured ones by 0.5 eV on average, and was about as often too wide as too narrow.", "r²SCAN+U can choose the wrong magnetic order, or give one to a crystal that really has none."], "caution": "Some of these results are doubtful; see the notes after them.", "values": {"electron_mass_mₑ": 2.1, "electron_masses_by_direction_mₑ": {"along a": 1.2, "along c": 2.9, "along b": 3.8}, "electron_density_of_states_mass_mₑ": 2.6, "effective_density_of_conduction_states_at_300_K_per_cm3": 1.1e+20, "distance_to_the_next_conduction_band_of_its_spin_eV": 0.0, "hole_mass_mₑ": 10, "hole_masses_by_direction_mₑ": {"along b": 6.4, "along a": 8.6, "along c": "over 50"}, "hole_density_of_states_mass_mₑ": 10, "effective_density_of_valence_states_at_300_K_per_cm3": 7.9e+20, "distance_to_the_next_valence_band_of_its_spin_eV": 0.0}, "structure": {"cell": {"a": 6.062, "b": 6.145, "c": 8.52}, "sites": [["Na", "4e", 0, 0.25, 0.6255], ["Cr", "4a", 0, 0, 0], ["Ti", "4c", 0.25, 0.25, 0.25], ["O", "8h", 0, 0.0409, 0.2365], ["O", "8i", 0.2127, 0.25, 0.0217]], "relaxed_in": "r²SCAN+U (U = 1 eV on Cr and 1.4 eV on Ti)", "starting_structure": "a calculated one from the Alexandria database"}, "ground_state": {"method": "r²SCAN+U", "program": "dft", "energy_above_hull_meV_per_atom": 47, "magnetic_order": "antiferromagnetic"}, "notes_on_the_results": {"notes": ["Holes: 6.38 mₑ along b, 8.64 along a and 68 along c, with a harmonic mean of 10.4. Their density-of-states mass, with all bands and valleys, is 9.95 mₑ. At the edge's own wavevector, the next band of its spin lies 0.08 eV lower. Among the states within 0.1 eV of the edge, that vertical distance falls to zero.", "The magnetic cell is twice as large as the crystal's primitive cell. That folds the bands, so the next band can be the same one, brought from another wavevector."], "on_the_method": {"known_error": "We have no test on magnets or on bands as narrow as its holes', whose masses depend strongly on the functional and the U, and whose real carriers often hop as small polarons."}}, "run_times": {"this_property": ["r²SCAN+U single point with band energies, 7 runs (28 atoms, 108 k-points, spin-polarised): from 34 s (bands at 45 k-points) to 2.6 min (bands at 320 k-points) on 16 vCPUs, summing to 7.9 min.", "BoltzTraP2, band interpolation and Boltzmann transport (28 atoms, 20 bands, 534 irreducible k-points): 23 s on 4 vCPUs (Intel Xeon).", "Together these used 2.1 vCPU-hours."]}}